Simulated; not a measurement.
{"formula": "Li2Ca7TlN2", "space_group": "Cmmm", "property": "plasma frequency and Fermi velocity", "method": {"name": "r²SCAN", "program": "The DFT code and BoltzTraP2 26.3.1", "known_error": "In our tests on 28 metals, its plasma frequencies missed the measured ones by 13% in the median and were mostly too high, most of all in the magnets Fe and FeSn, at 1.7 and 2.6 times the measured."}, "notes": ["BoltzTraP2 interpolated the bands from 2220 irreducible k-points. The sums over the Fermi surface are at 300 K, without spin–orbit coupling. The plasma frequency is Drude's, unscreened. All electrons are taken to have one mean free path λ, which isn't calculated. Correlations that make electrons heavier are left out."], "structure": {"cell": {"a": 4.901, "b": 25.885, "c": 4.933}, "sites": [["Li", "4i", 0, 0.2137, 0], ["Ca", "2c", 0.5, 0, 0.5], ["Ca", "4i", 0, 0.4079, 0], ["Ca", "4j", 0, 0.0914, 0.5], ["Ca", "4j", 0, 0.3126, 0.5], ["Tl", "2a", 0, 0, 0], ["N", "4j", 0, 0.4011, 0.5]], "relaxed_in": "r²SCAN", "starting_structure": "a calculated one, made by putting other elements into a structure from the Materials Project or the Crystallography Open Database and relaxing it with the learned potential PET-OMat"}, "values": {"plasma_frequency_eV": 3.12, "rms_fermi_velocity_1e5_m_per_s": 4.4, "resistivity_times_mean_free_path_1e-16_ohm_m2": 24.2, "lowest_plasma_frequency_eV": 1.2, "highest_plasma_frequency_eV": 3.76, "resistivity_times_mean_free_path_along_best_axis_1e-16_ohm_m2": 16.7, "resistivity_times_mean_free_path_along_worst_axis_1e-16_ohm_m2": 155}, "ground_state": {"method": "r²SCAN", "program": "dft", "energy_above_hull_meV_per_atom": 10, "magnetic_order": "none"}, "notes_on_the_results": {"notes": ["The plasma frequency is 3.76 eV along a, 3.69 along c and 1.20 along b, with a root mean square of 3.12. On their own k-mesh, these sums have 0.50 states per eV and atom at the Fermi level.", "The resistivity times λ is 16.7 × 10⁻¹⁶ Ω m² along a, 17.4 along c and 155 along b, with a harmonic mean of 24.2."]}, "run_times": {"this_property": ["r²SCAN single point with band energies, 9 runs (12 atoms, 160 k-points): from 11 s (bands at 60 k-points) to 90 s (bands at 2,220 k-points) on 16 vCPUs, summing to 4.3 min.", "BoltzTraP2, band interpolation and Boltzmann transport, 5 runs (12 atoms, 7 bands): from 3 s (60 irreducible k-points) to 30 s (2,220 irreducible k-points) on 4 vCPUs (AMD EPYC), summing to 48 s.", "Together these used 73 vCPU-minutes."]}}